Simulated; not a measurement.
{"formula": "RbK2CuF6", "space_group": "P2_1/c", "property": "effective masses", "method": {"name": "r²SCAN without spin–orbit coupling or phonons, as the bare bands' conductivity masses, averaged over each edge's carriers at 300 K", "program": "The DFT code and BoltzTraP2 26.3.1"}, "notes": ["A carrier's mass is the harmonic mean over directions.", "The distance to the next band is the least at one k-point, among the states within 0.1 eV of the edge.", "The moments are held in their order, which a real crystal may have lost at 300 K. Another order, even of nearly the same energy, can halve or double a heavy mass.", "Values are capped at 50 mₑ. A heavier mass is only rough, and the interpolation's noise can make it far too light.", "The remaining notes are on the crystal's structure and ground state.", "r²SCAN can choose the wrong magnetic order, or give one to a crystal that really has none."], "caution": "Some of these results are doubtful; see the notes after them.", "structure": {"cell": {"a": 6.079, "b": 6.411, "c": 10.544, "beta": 124.85}, "sites": [["Rb", "2a", 0, 0, 0], ["K", "4e", 0.2275, 0.0546, 0.7456], ["Cu", "2d", 0.5, 0, 0.5], ["F", "4e", 0.2046, 0.1621, 0.4577], ["F", "4e", 0.2771, 0.7423, 0.9259], ["F", "4e", 0.4074, 0.0581, 0.2988]], "relaxed_in": "r²SCAN", "starting_structure": "a calculated one from the Alexandria database"}, "values": {"electron_mass_mₑ": "over 50", "electron_masses_by_direction_mₑ": {"along b": "over 50", "at 19° from the normal to the bc plane": "over 50", "at 19° from c": "over 50"}, "electron_density_of_states_mass_mₑ": 33, "effective_density_of_conduction_states_at_300_K_per_cm3": 4.8e+21, "distance_to_the_next_conduction_band_of_its_spin_eV": 0.0, "hole_mass_mₑ": "over 50", "hole_masses_by_direction_mₑ": {"along b": "over 50", "at 4° from the normal to the bc plane": "over 50", "at 4° from c": "over 50"}, "hole_density_of_states_mass_mₑ": 35, "effective_density_of_valence_states_at_300_K_per_cm3": 5.2e+21, "distance_to_the_next_valence_band_of_its_spin_eV": 0.0}, "ground_state": {"method": "r²SCAN", "program": "dft", "energy_above_hull_meV_per_atom": 27, "magnetic_order": "antiferromagnetic", "kind_of_order_is_decided_in_this_method": false}, "notes_on_the_results": {"notes": ["Electrons: 180 mₑ along b, 1700 at 19° from the normal to the bc plane and over 26000 at 19° from c, with a harmonic mean of 480. Their density-of-states mass, with all bands and valleys, is 33.1 mₑ. Two bands of one spin meet at the edge, to within 5 meV.", "Holes: 540 mₑ along b, 890 at 4° from the normal to the bc plane and 1900 at 4° from c, with a harmonic mean of 850. Their density-of-states mass, with all bands and valleys, is 35.1 mₑ. At the edge's own wavevector, the next band of its spin lies 0.01 eV lower. Among the states within 0.1 eV of the edge, that vertical distance falls to zero.", "The gap of these bands, 2.30 eV, is well under HSE06's, 4.32, but HSE06 can overstate the gaps of such compounds, so either may be the nearer.", "The magnetic cell is twice as large as the crystal's primitive cell. That folds the bands, so the next band can be the same one, brought from another wavevector.", "The interpolation failed our checks on a uniform k-mesh of 80 points, so these masses are from one of 224, with any finer points near the band edges.", "The remaining notes are on the crystal's structure and ground state.", "The magnetic order is undecided, since the lowest states are too close to rank with confidence.", "The gap depends on the order: in r²SCAN and on the same k-points, another state, with a net moment of 2.0 μB per formula unit, has a gap that is 0.13 eV narrower.", "Without a U, the gap in r²SCAN of a compound with moments on an open d shell can be several times too narrow."], "on_the_method": {"known_error": "We have no test on magnets or on bands as narrow as its electrons' and holes', whose masses depend strongly on the functional, and whose real carriers often hop as small polarons."}}, "run_times": {"this_property": ["r²SCAN single point with band energies, 12 runs (40 atoms, 54 k-points, spin-polarised): from 58 s (bands at 40 k-points) to 4.6 min (bands at 160 k-points) on 16 vCPUs (Intel Xeon), summing to 32 min.", "BoltzTraP2, band interpolation and Boltzmann transport, 2 runs (40 atoms, 16 bands): 4 s (72 irreducible k-points) and 5 s (28 irreducible k-points) on 4 vCPUs (AMD EPYC).", "Together these used 8.6 vCPU-hours."]}}